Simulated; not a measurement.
{"series": "Co adatoms on Rh(111), under strain", "what_changes": "the biaxial strain", "about": "These values are gathered from the members' own records, and the series may have further members that aren't given here. A pair of members is compared in the methods that have both. The methods disagree on it if two put it in opposite orders, each by more than any stated margin, and it's otherwise too close to tell if one is within that margin. Signs are counted likewise. A percentage is null where the mean size is within the margin. Agreement between methods doesn't show that they're right.", "quantities": [{"quantity": "barrier for hopping, in the easiest direction, in eV", "methods_and_checks": [{"for": ["3% of biaxial compression", "1.5% of biaxial compression", "1.5% of biaxial tension", "3% of biaxial tension"], "about": "Plane-wave PAW in the DFT code. Sites and paths were searched on a learned potential that was corrected to each member's first method, and were converged in every semilocal one, while any hybrid's values are single points. A barrier for hopping is the highest saddle on the lowest route that was found from the adatom's lowest site to a copy of it, less that site's energy. On flat faces, mostly of metals, r²SCAN+rVV10's barriers have a median error of 26% against 87 measurements, which misses our mark of 20%. No strained, capped, alloyed or partly covered metal was among them."}, {"for": ["no strain"], "about": "Plane-wave PAW in the DFT code. Sites and paths were searched on a learned potential that was corrected to each member's first method, and were converged in every semilocal one, while any hybrid's values are single points. A barrier for hopping is the highest saddle on the lowest route that was found from the adatom's lowest site to a copy of it, less that site's energy. On flat faces, mostly of metals, r²SCAN+rVV10's barriers have a median error of 26% against 87 measurements, which misses our mark of 20%."}], "members": [{"member": "3% of biaxial compression", "note": "Its own record lists a doubt.", "PBEsol": 0.14, "r²SCAN+rVV10": 0.114, "RPBE": 0.127}, {"member": "1.5% of biaxial compression", "note": "Its own record lists a doubt.", "PBEsol": 0.171, "r²SCAN+rVV10": 0.121, "RPBE": 0.141}, {"member": "no strain", "note": "Its own record lists a doubt.", "PBEsol": 0.208, "r²SCAN+rVV10": 0.128, "RPBE": 0.159}, {"member": "1.5% of biaxial tension", "note": "Its own record lists a doubt.", "PBEsol": 0.247, "r²SCAN+rVV10": 0.144, "RPBE": 0.184}, {"member": "3% of biaxial tension", "note": "Its own record lists a doubt.", "PBEsol": 0.293, "r²SCAN+rVV10": 0.162, "RPBE": 0.217}], "agreement": {"margin": 0.02, "all methods": {"on_each_member's_sign": {"agree": 5, "disagree": 0}, "on_each_pair's_order": {"agree": 5, "disagree": 0, "too_close_to_tell": 5}}, "r²SCAN+rVV10 against PBEsol": {"on_each_member's_sign": {"agree": 5, "disagree": 0}, "on_each_pair's_order": {"agree": 5, "disagree": 0, "too_close_to_tell": 5}, "mean_difference": -0.078, "mean_absolute_difference_as_percent_of_the_mean_size": 36.8, "mean_absolute_difference_in_changes_between_members_as_percent_of_their_mean_size": 68.8}, "RPBE against PBEsol": {"on_each_member's_sign": {"agree": 5, "disagree": 0}, "on_each_pair's_order": {"agree": 8, "disagree": 0, "too_close_to_tell": 2}, "mean_difference": -0.0462, "mean_absolute_difference_as_percent_of_the_mean_size": 21.8, "mean_absolute_difference_in_changes_between_members_as_percent_of_their_mean_size": 41.6}}}, {"quantity": "adsorption energy, in eV", "methods_and_checks": ["Plane-wave PAW in the DFT code. Sites and paths were searched on a learned potential that was corrected to each member's first method, and were converged in every semilocal one, while any hybrid's values are single points. An adsorption energy is from the clean slab and the free atom, and is negative where the atom binds. Against 26 measured adsorption energies of metal atoms, nearly all on metals, r²SCAN+rVV10's median error is 26% (0.53 eV; always guessing the measured median gives 15%), and it binds too strongly in 21. That misses our mark of 10%."], "members": [{"member": "3% of biaxial compression", "note": "Its own record lists a doubt.", "PBEsol": -4.245, "r²SCAN+rVV10": -3.762, "RPBE": -3.112}, {"member": "1.5% of biaxial compression", "note": "Its own record lists a doubt.", "PBEsol": -4.318, "r²SCAN+rVV10": -3.789, "RPBE": -3.144}, {"member": "no strain", "note": "Its own record lists a doubt.", "PBEsol": -4.402, "r²SCAN+rVV10": -3.816, "RPBE": -3.19}, {"member": "1.5% of biaxial tension", "note": "Its own record lists a doubt.", "PBEsol": -4.494, "r²SCAN+rVV10": -3.847, "RPBE": -3.259}, {"member": "3% of biaxial tension", "note": "Its own record lists a doubt.", "PBEsol": -4.614, "r²SCAN+rVV10": -3.882, "RPBE": -3.354}], "agreement": {"margin": 0.02, "all methods": {"on_each_member's_sign": {"agree": 5, "disagree": 0}, "on_each_pair's_order": {"agree": 10, "disagree": 0}}, "r²SCAN+rVV10 against PBEsol": {"on_each_member's_sign": {"agree": 5, "disagree": 0}, "on_each_pair's_order": {"agree": 10, "disagree": 0}, "mean_difference": 0.595, "mean_absolute_difference_as_percent_of_the_mean_size": 13.5, "mean_absolute_difference_in_changes_between_members_as_percent_of_their_mean_size": 67.4}, "RPBE against PBEsol": {"on_each_member's_sign": {"agree": 5, "disagree": 0}, "on_each_pair's_order": {"agree": 10, "disagree": 0}, "mean_difference": 1.2, "mean_absolute_difference_as_percent_of_the_mean_size": 27.2, "mean_absolute_difference_in_changes_between_members_as_percent_of_their_mean_size": 34.5}}}]}